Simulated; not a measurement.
{"material": "amorphous Al₀.₈Zr₀.₂O₁.₆ on 3C-SiC", "family": "amorphous insulators on silicon, germanium and other cubic channels", "design": {"channel": "3C-SiC", "host": "Al", "guest": "Zr", "share": 0.2, "nitrogen": 0}, "what": "one cell of amorphous Al₀.₈Zr₀.₂O₁.₆", "formula": "Al36Zr9O72", "method": "Quenched from the melt with the learned potential PET-MAD, which also gave the vibrations, and relaxed with its cell in r²SCAN (our DFT code). The gap with vibrations is from one snapshot, so its difference from the gap at rest is noisy. A gap is at Γ. It passes over one filled level for every 20 anions, and up to as many empty ones that are spread over fewer than ten atoms. Our DFT code is version 0.2.0, and VASP is version 6.6.1, in our patched build r10. PET-MAD gives forces in two ways, as the gradient of its energy and by a quicker direct prediction, which needn't agree with it. This cell was quenched with the gradient, and the glasses in the method's own check against measurements with the direct forces. The optical permittivity is from r²SCAN in VASP.", "check_against_measurements": {"summary": "This method failed its check, against internal photoemission from one group on 12 channels and photoemission from seven groups on silicon. Between channels, a change in the insulator's conduction edge over the channel's valence edge was 0.68 eV off (root mean square), where 0.5 was allowed and predicting no change gives 0.70. A change of insulator was 0.69 eV off for electrons, against 0.64, and 0.87 for holes, against 0.92. Without silica, both were about twice as far off as predicting no change. Against internal photoemission, the conduction edges of insulators other than silica lay 0.5 eV too low on silicon, on average, and 0.5 eV too high on germanium. Barriers for holes were 0.7 eV too high on average, and Al₂O₃'s and HfO₂'s on silicon 0.9 to 2.3 eV too high. Nine of the alloy channels weren't compared, SiGe among them. The channel's gap, which the barrier for electrons subtracts, is unchecked, as are the density, the permittivity and the bonds.", "properties": {}}, "caveats": ["By our own rule, a cell is partly crystallised if its cations' strongest Bragg peak is over half a perfect crystal's. Glassy ones have 0.15 to 0.4 of it, and some lie between.", "The hybrid's gaps of these glasses can miss those of real films by about 2 eV either way. Silica's is 9.9 eV against a measured 8.9 (Afanas'ev and Stesmans, 2000)."], "quench_ps": 13.8, "partly_crystallised": false, "density_g_cm3": 3.39, "optical_permittivity_zz": 2.941, "gap_ev": {"r2scan": 4.547, "hse06": 5.659, "dielectric_dependent_pbe0": 7.299, "dielectric_dependent_pbe0_with_vibrations": 6.749}, "cations": {"Al": {"anions_around": 4.5, "median_bond_angstrom": 1.805}, "Zr": {"anions_around": 6.667, "median_bond_angstrom": 2.139}}, "largest_force_left_ev_angstrom": 0.046, "structure_from_learned_potential": {"lattice_angstrom": [[11.31, 0.0, 0.0], [0.0, 11.31, 0.0], [0.0, 0.0, 11.31]], "sites_fractional": [["O", 0.7725, 0.0684, 0.3059], ["O", 0.2507, 0.5129, 0.52], ["O", 0.695, 0.3005, 0.5957], ["O", 0.017, 0.6518, 0.5706], ["Al", 0.3191, 0.7885, 0.4989], ["Al", 0.9658, 0.2843, 0.5288], ["Al", 0.777, 0.6882, 0.7326], ["Al", 0.0069, 0.7466, 0.7017], ["O", 0.0326, 0.7416, 0.2536], ["O", 0.7007, 0.6048, 0.0234], ["O", 0.1011, 0.5754, 0.3728], ["Al", 0.2596, 0.913, 0.9821], ["Zr", 0.2424, 0.9717, 0.7392], ["O", 0.2542, 0.0558, 0.9061], ["Al", 0.0784, 0.602, 0.1974], ["Al", 0.761, 0.7655, 0.3548], ["Al", 0.4753, 0.324, 0.0255], ["O", 0.758, 0.1115, 0.0225], ["O", 0.226, 0.1149, 0.4527], ["Al", 0.9489, 0.3235, 0.8595], ["O", 0.507, 0.4945, 0.5846], ["Al", 0.6742, 0.2053, 0.9303], ["O", 0.045, 0.4454, 0.1902], ["Al", 0.7084, 0.7426, 0.9589], ["O", 0.2401, 0.1062, 0.119], ["O", 0.6625, 0.7335, 0.8152], ["Al", 0.2098, 0.091, 0.2793], ["Zr", 0.3966, 0.0647, 0.4999], ["O", 0.1689, 0.8037, 0.4465], ["O", 0.6303, 0.3442, 0.999], ["O", 0.8686, 0.6704, 0.4056], ["O", 0.3817, 0.9118, 0.0759], ["O", 0.9282, 0.0087, 0.1302], ["Al", 0.8516, 0.5569, 0.509], ["O", 0.3992, 0.4594, 0.0379], ["O", 0.6096, 0.2919, 0.3428], ["O", 0.0186, 0.6428, 0.0498], ["O", 0.2884, 0.4009, 0.3138], ["O", 0.2365, 0.5832, 0.1948], ["Al", 0.6518, 0.4556, 0.5795], ["Al", 0.3442, 0.5961, 0.0825], ["Al", 0.1771, 0.1841, 0.9669], ["O", 0.9932, 0.1275, 0.4872], ["Zr", 0.7063, 0.1779, 0.4398], ["O", 0.297, 0.8352, 0.8499], ["O", 0.8615, 0.2654, 0.4035], ["O", 0.2049, 0.3209, 0.0482], ["O", 0.4492, 0.6873, 0.1562], ["Al", 0.2366, 0.2751, 0.4301], ["O", 0.9496, 0.8885, 0.4685], ["Al", 0.4527, 0.3365, 0.3174], ["Al", 0.3707, 0.5542, 0.6134], ["Zr", 0.7392, 0.9533, 0.1282], ["O", 0.1231, 0.8783, 0.0325], ["O", 0.3359, 0.7083, 0.6385], ["O", 0.6095, 0.1625, 0.7896], ["O", 0.563, 0.9487, 0.2235], ["O", 0.1368, 0.3173, 0.5455], ["Al", 0.5768, 0.9096, 0.3856], ["Al", 0.2579, 0.5559, 0.3597], ["O", 0.5113, 0.1441, 0.9853], ["Al", 0.4564, 0.1643, 0.8231], ["O", 0.6093, 0.7379, 0.3237], ["Al", 0.0263, 0.5988, 0.897], ["O", 0.5689, 0.0616, 0.4466], ["O", 0.4455, 0.2651, 0.1733], ["O", 0.7726, 0.4359, 0.1896], ["O", 0.7232, 0.4881, 0.4401], ["Al", 0.1788, 0.359, 0.196], ["O", 0.5257, 0.4859, 0.2889], ["O", 0.7124, 0.8727, 0.4606], ["O", 0.3933, 0.0926, 0.6978], ["Al", 0.9136, 0.382, 0.1436], ["Al", 0.823, 0.9218, 0.5606], ["O", 0.8531, 0.8089, 0.6637], ["O", 0.1966, 0.2691, 0.8218], ["Al", 0.7372, 0.1921, 0.7025], ["O", 0.0876, 0.0033, 0.3097], ["O", 0.3944, 0.257, 0.4443], ["O", 0.9077, 0.655, 0.8115], ["O", 0.4089, 0.3036, 0.8793], ["O", 0.9309, 0.2319, 0.1659], ["Al", 0.0934, 0.5183, 0.5233], ["Al", 0.501, 0.8306, 0.1292], ["Zr", 0.2652, 0.4258, 0.8949], ["Al", 0.2735, 0.6836, 0.798], ["Al", 0.9114, 0.1361, 0.0435], ["Al", 0.4949, 0.6391, 0.3025], ["O", 0.9736, 0.2841, 0.6969], ["O", 0.1182, 0.6774, 0.7937], ["O", 0.1453, 0.2394, 0.2942], ["Zr", 0.9795, 0.8243, 0.1051], ["Al", 0.1247, 0.2426, 0.6893], ["O", 0.2854, 0.9366, 0.5712], ["O", 0.4403, 0.8796, 0.4474], ["Al", 0.7304, 0.4606, 0.0331], ["O", 0.8139, 0.8324, 0.2283], ["O", 0.872, 0.3986, 0.9922], ["O", 0.3155, 0.5234, 0.7562], ["O", 0.0637, 0.4474, 0.8729], ["O", 0.7764, 0.0743, 0.6008], ["Al", 0.0255, 0.7381, 0.4165], ["Zr", 0.1034, 0.9789, 0.5111], ["O", 0.7578, 0.5634, 0.638], ["O", 0.2713, 0.619, 0.9501], ["O", 0.3709, 0.6599, 0.3938], ["Zr", 0.4186, 0.0837, 0.1404], ["O", 0.6182, 0.8465, 0.0354], ["O", 0.0158, 0.1908, 0.9436], ["Al", 0.6749, 0.4297, 0.3088], ["Zr", 0.9449, 0.1159, 0.3086], ["O", 0.9562, 0.4428, 0.5189], ["O", 0.3639, 0.0563, 0.3031], ["O", 0.8021, 0.249, 0.8353], ["O", 0.8316, 0.8381, 0.0004], ["O", 0.0903, 0.8801, 0.6796], ["O", 0.1347, 0.093, 0.6685]]}, "structure_after_r2scan": {"lattice_angstrom": [[11.461, 0.054, -0.062], [0.054, 11.206, -0.155], [-0.062, -0.155, 11.231]], "sites_fractional": [["O", 0.7713, 0.0673, 0.3023], ["O", 0.2512, 0.5125, 0.5183], ["O", 0.694, 0.3036, 0.5971], ["O", 0.0183, 0.6516, 0.5692], ["Al", 0.3201, 0.788, 0.4989], ["Al", 0.9629, 0.284, 0.53], ["Al", 0.7823, 0.6949, 0.7317], ["Al", 0.0097, 0.7478, 0.7019], ["O", 0.0294, 0.7407, 0.255], ["O", 0.7012, 0.6055, 0.0197], ["O", 0.1013, 0.573, 0.372], ["Al", 0.2537, 0.9126, 0.985], ["Zr", 0.2446, 0.9684, 0.7386], ["O", 0.2444, 0.0526, 0.907], ["Al", 0.0788, 0.6018, 0.1953], ["Al", 0.7619, 0.7635, 0.3524], ["Al", 0.4766, 0.3229, 0.0256], ["O", 0.7587, 0.1101, 0.0219], ["O", 0.2275, 0.1176, 0.4536], ["Al", 0.9474, 0.3236, 0.8612], ["O", 0.5089, 0.4985, 0.5837], ["Al", 0.6767, 0.2045, 0.9301], ["O", 0.045, 0.4447, 0.1878], ["Al", 0.7083, 0.7436, 0.9575], ["O", 0.2389, 0.1053, 0.1205], ["O", 0.6663, 0.7386, 0.8116], ["Al", 0.2094, 0.0904, 0.2806], ["Zr", 0.3967, 0.0652, 0.5008], ["O", 0.1696, 0.7999, 0.4459], ["O", 0.6298, 0.344, 0.0004], ["O", 0.8685, 0.668, 0.4042], ["O", 0.381, 0.9108, 0.0726], ["O", 0.9267, 0.0088, 0.1316], ["Al", 0.8514, 0.5557, 0.5071], ["O", 0.3989, 0.4596, 0.0396], ["O", 0.6075, 0.2906, 0.342], ["O", 0.0196, 0.6423, 0.0481], ["O", 0.2887, 0.4015, 0.3117], ["O", 0.235, 0.5857, 0.1955], ["Al", 0.6528, 0.46, 0.5801], ["Al", 0.3423, 0.5978, 0.0852], ["Al", 0.1732, 0.1852, 0.965], ["O", 0.9963, 0.1288, 0.4861], ["Zr", 0.7041, 0.1762, 0.4384], ["O", 0.2939, 0.8333, 0.8513], ["O", 0.8577, 0.2618, 0.4056], ["O", 0.2074, 0.321, 0.0481], ["O", 0.4476, 0.6896, 0.1591], ["Al", 0.2375, 0.2789, 0.4328], ["O", 0.9522, 0.8887, 0.4673], ["Al", 0.4513, 0.3379, 0.3193], ["Al", 0.3715, 0.5535, 0.6131], ["Zr", 0.7373, 0.9545, 0.13], ["O", 0.1209, 0.8755, 0.0363], ["O", 0.3358, 0.7088, 0.6395], ["O", 0.6119, 0.1631, 0.7877], ["O", 0.5628, 0.9474, 0.2262], ["O", 0.1368, 0.322, 0.5491], ["Al", 0.5775, 0.907, 0.3882], ["Al", 0.2567, 0.5575, 0.3598], ["O", 0.5097, 0.1428, 0.9835], ["Al", 0.4621, 0.1633, 0.8221], ["O", 0.6104, 0.736, 0.3271], ["Al", 0.0275, 0.5984, 0.8939], ["O", 0.5679, 0.0617, 0.4503], ["O", 0.4455, 0.2658, 0.1729], ["O", 0.7707, 0.4375, 0.1914], ["O", 0.7225, 0.487, 0.4401], ["Al", 0.1777, 0.3572, 0.1966], ["O", 0.5244, 0.4859, 0.2897], ["O", 0.7161, 0.875, 0.4592], ["O", 0.3941, 0.0892, 0.7], ["Al", 0.9118, 0.3835, 0.1465], ["Al", 0.8273, 0.9241, 0.5591], ["O", 0.8575, 0.814, 0.6639], ["O", 0.1969, 0.2676, 0.8229], ["Al", 0.7369, 0.1948, 0.7019], ["O", 0.0889, 0.0026, 0.3082], ["O", 0.3936, 0.2605, 0.4459], ["O", 0.9113, 0.6605, 0.8108], ["O", 0.4113, 0.3046, 0.8766], ["O", 0.9288, 0.2324, 0.1681], ["Al", 0.0944, 0.5147, 0.5223], ["Al", 0.5003, 0.8312, 0.1272], ["Zr", 0.2688, 0.4249, 0.8952], ["Al", 0.272, 0.6808, 0.7989], ["Al", 0.9107, 0.1343, 0.0429], ["Al", 0.4943, 0.6405, 0.3045], ["O", 0.9731, 0.2827, 0.697], ["O", 0.1192, 0.6736, 0.7917], ["O", 0.1449, 0.2412, 0.2962], ["Zr", 0.9777, 0.8237, 0.1065], ["Al", 0.1236, 0.2433, 0.6893], ["O", 0.2857, 0.9373, 0.5669], ["O", 0.4422, 0.8783, 0.449], ["Al", 0.7302, 0.4607, 0.0336], ["O", 0.8122, 0.8302, 0.2267], ["O", 0.8707, 0.3991, 0.9946], ["O", 0.3162, 0.5207, 0.7548], ["O", 0.0601, 0.4451, 0.8724], ["O", 0.7795, 0.0775, 0.5983], ["Al", 0.0257, 0.7347, 0.4181], ["Zr", 0.1062, 0.9786, 0.5091], ["O", 0.7613, 0.5664, 0.6377], ["O", 0.2702, 0.6185, 0.9515], ["O", 0.3712, 0.659, 0.3951], ["Zr", 0.4152, 0.0842, 0.1398], ["O", 0.6165, 0.8462, 0.0352], ["O", 0.0139, 0.1902, 0.9448], ["Al", 0.6716, 0.4279, 0.3078], ["Zr", 0.9439, 0.1143, 0.3082], ["O", 0.9566, 0.442, 0.5148], ["O", 0.3634, 0.0562, 0.3026], ["O", 0.8027, 0.2489, 0.8362], ["O", 0.8295, 0.839, 0.0005], ["O", 0.0944, 0.8789, 0.679], ["O", 0.1384, 0.0926, 0.667]]}, "run_times": ["r²SCAN and HSE06 on the channel's crystal in our DFT code (8 atoms): 9 s on 16 vCPUs (AMD EPYC).", "melt and quench of the insulator on the channel with PET-MAD, 10 runs (241 atoms): 637 to 1,521 s each on 16 vCPUs (AMD EPYC, Intel Xeon).", "r²SCAN relaxation of the stack in our DFT code, 10 runs (241 atoms): 61 to 133 s each on 16 vCPUs (AMD EPYC, Intel Xeon).", "melt, quench and vibrations of the glass with PET-MAD, on its energy's gradient, 6 runs (117 atoms): 4,792 to 5,523 s each on 4 vCPUs (AMD EPYC).", "r²SCAN relaxation of the glass in our DFT code, 6 runs (117 atoms): 91 to 323 s each on 16 vCPUs (AMD EPYC, Intel Xeon).", "levels of the glass in our DFT code, once with HSE06 and twice with dielectric-dependent PBE0, 6 runs (117 atoms): 148 to 467 s each on 16 vCPUs (AMD EPYC, Intel Xeon)."]}